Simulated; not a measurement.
{"formula": "CaIn2S4", "space_group": "Cccm", "property": "point defect", "of": {"defect": "Mg on In's site"}, "method": {"name": "HSE06 supercell at one k-point, with the atoms held where r²SCAN left them after a search in PBEsol, and corrected for its size", "program": "VASP 6.6.1, with our DFT code for the band gap and the permittivities, and pydefect 0.10.1 for the correction", "known_error": "Only two deep acceptors' levels were checked, which were 0.06 and 0.13 eV deeper than measured; it binds localised holes less deeply than our study in r²SCAN, by up to 2 eV in the widest gaps."}, "notes": ["Charges from +1 to −1 were calculated, in a supercell of 56 atoms whose images lie 12.1 Å apart. There, at one mean-value k-point, away from Γ, VASP relaxed nine defect structures with PBEsol, and then, with r²SCAN, the best at each charge that the defect held. A relaxation stops, often at its first step in the second functional, once it is predicted to gain under 4 meV more in the first or 8 meV in the second, and that gain is counted. One that runs out of steps may have up to 50 meV left. The size correction (after Kumagai and Oba) uses a static permittivity of 10.2 to 14.9 by axis.", "Only the nearest neighbours are listed, so longer bonds may be left out.", "The remaining notes are on the crystal's structure and ground state.", "The gap in r²SCAN is typically 20 to 30% too narrow, by our tests."], "caution": "Some of these results are doubtful; see the notes after them.", "structure": {"cell": {"a": 6.544, "b": 10.208, "c": 10.259}, "sites": [["Ca", "4a", 0, 0, 0.25], ["In", "8l", 0.0036, 0.2813, 0], ["S", "8k", 0.25, 0.25, 0.1818], ["S", "8l", 0.2117, 0.9292, 0]], "relaxed_in": "r²SCAN", "starting_structure": "a calculated one from the Open Quantum Materials Database"}, "values": {"host_band_gap_eV": 3.11, "stable_charges": [0, -1], "further_charges_may_be_stable": true, "transition_levels": [{"charges": "0/-1", "above_valence_band_eV": null, "below_conduction_band_eV": null}]}, "ground_state": {"method": "r²SCAN", "program": "our DFT code", "energy_above_hull_meV_per_atom": 41, "magnetic_order": "none"}, "notes_on_the_results": {"notes": ["VASP then ran HSE06 on two of the defect's structures and on the perfect cell, with the atoms held. Those are the states that were stable in r²SCAN or might become so, and the hybrid hasn't tested any other charge. The valence-band top is the perfect cell's highest level, moved by r²SCAN's step from its k-point to the true top, and the gap of 3.1 eV is HSE06's by our DFT code.", "As the Fermi level rises through the gap, the defect's charge goes from 0 to −1. (0/−1) isn't settled: at a charge of 0, the study in r²SCAN, with self-interaction taken out, traps its hole, and the hybrid binds it less than that study does, and by under 0.6 eV if at all, on a structure from that study. It isn't known whether the defect can turn positive.", "Counting from the valence-band top, the study from r²SCAN's energies, in the same gap, has (0/−1) at 0.62 eV. That study's energy at a charge of 0 isn't plain r²SCAN's, whose self-interaction tends to spread a carrier. The trapped hole's energy is taken from its orbital, as calculated in the same structure without that carrier.", "At a charge of −1, it has 4 S at 2.41 to 2.54 Å, where In had 4 S at 2.43 to 2.57 Å.", "With self-interaction taken out, the study in r²SCAN traps a hole 0.62 eV from the valence-band top, at a charge of 0. Methods can differ by half an eV or more on such a carrier, even on one structure.", "These further numbers aren't settled. A state at a charge of 0 isn't counted, since a carrier is bound less than in r²SCAN with its self-interaction taken out. If it is counted, then by HSE06's own states, at 0 and −1, (0/−1) lies 0.31 eV above the valence-band top.", "No starting structure put a second hole into the first one's distortion, so a state with two may lie lower than any here, which would deepen its level or add one.", "HSE06 often makes so wide a gap too narrow, by a few tenths of an eV or, in the widest, by over 2 eV, so levels may lie further from one edge or both than is given, and one just inside the true gap may be missed."]}, "run_times": {"this_property": ["Our DFT code, r²SCAN single point (14 atoms, 32 k-points): 16 s on 4 vCPUs (Intel Xeon).", "Our DFT code, HSE06 single point with band energies (14 atoms, 32 k-points, bands at 4 k-points): 4.3 min on 16 vCPUs (Intel Xeon).", "Our DFT code, r²SCAN single point with band energies (14 atoms, 75 k-points, bands at 4 k-points): 28 s on 4 vCPUs (Intel Xeon).", "Our DFT code, r²SCAN DFPT Γ-point phonons, permittivity and Born charges with their ground state (14 atoms, 48 k-points, further k-points of its own for the field's response): 32 s on 16 vCPUs (AMD EPYC).", "pydefect, finite-size charge corrections, 17 runs: 2 to 4 s each on 4 vCPUs, summing to 44 s.", "Its runs, timed or not, include those on the perfect crystal, and the semilocal search for the defect's structures."]}}